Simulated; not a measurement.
{"formula": "VNi2P3", "space_group": "Pmc2_1", "property": "orbital make-up of the electronic states", "method": {"name": "r²SCAN, with Löwdin's projections of the states", "program": "our DFT code", "known_error": "In our tests on 61 crystals, our DFT code and VASP agreed within 0.05 eV on a centre and 1 point on a share nine times in ten, but another choice of orbitals often changes a share by 10 to 60% of itself, and typically moves a centre by 0.1 eV, or by 0.3 for an early metal's d and 0.7 for a metal's p."}, "notes": ["Our DFT code projects the states on free atoms' orbitals, made orthogonal by Löwdin's method, and our own script averages over energy, so counts and shares are approximate.", "A shell's centre is the mean energy of the middle 80% of its filled states, over all its element's atoms, and its marks are the means around their 10% and 90% points. Its count includes its share of the bonds, so a formally empty shell has one too.", "Energies are from the Fermi level, and states are counted down to −12 eV, or −17 for V 3d and P 3p. A shell may have gaps between its marks, so its centre is a mean and needn't be a level. Weight in a distant band can pull a mark far out, and the centre too.", "Densities of states are of both spins, and are converged to about 5%, except beside narrow peaks and in dips. Those at the Fermi level are averaged over about 0.1 eV, so beside a steep edge they take in its tail.", "The rest of the states lies in shells that aren't named, such as most elements' outer s, or in no orbital, as between the atoms. Most metals' empty p shells aren't projected on, so their neighbours' counts and shares take in part of that weight."], "structure": {"cell": {"a": 3.223, "b": 8.72, "c": 5.2}, "sites": [["V", "2a", 0, 0.1091, 0], ["Ni", "2a", 0, 0.2234, 0.4998], ["Ni", "2b", 0.5, 0.4755, 0.5137], ["P", "2a", 0, 0.3798, 0.8316], ["P", "2b", 0.5, 0.0717, 0.6639], ["P", "2b", 0.5, 0.2837, 0.2036]], "relaxed_in": "r²SCAN", "starting_structure": "a calculated one from the Alexandria database"}, "values": {"filled_shells": {"V 3d": {"electrons_per_atom": 4.1, "centre_eV": -2.76, "lower_mark_eV": -7.0, "upper_mark_eV": -0.7}, "Ni 3d": {"electrons_per_atom": 8.8, "centre_eV": -3.15, "lower_mark_eV": -5.3, "upper_mark_eV": -1.5}, "P 3p": {"electrons_per_atom": 3.6, "centre_eV": -5.15, "lower_mark_eV": -8.6, "upper_mark_eV": -1.8}}, "states_at_the_fermi_level_per_eV_per_atom": 0.44, "mean_states_per_eV_per_atom_in_ranges_from_the_fermi_level": {"−1.5 to 0 eV": 0.41, "−0.3 to 0 eV": 0.34, "0 to 0.3 eV": 0.51, "0 to 1.5 eV": 0.63}, "shares_at_the_fermi_level_percent": {"V 3d": 35, "Ni 3d": 31, "P 3p": 24, "the rest": 9}, "states_at_the_fermi_level_per_eV_per_atom_of_its_element": {"V 3d": 0.93, "Ni 3d": 0.42, "P 3p": 0.22}}, "ground_state": {"method": "r²SCAN", "program": "our DFT code", "energy_above_hull_meV_per_atom": 44, "magnetic_order": "none"}, "notes_on_the_results": {"notes": ["Within 1.5 eV of the Fermi level the density of states, per eV and atom and averaged over about 0.1 eV, is highest (0.92) at +1.35 eV. Within 1.5 eV of the Fermi level it is lowest (0.30) at −0.20 eV."]}, "run_times": {"this_property": ["Our DFT code, r²SCAN single point with density of states (12 atoms, 308 k-points, 2,080-point k-mesh for the density of states): 57 s on 16 vCPUs (AMD EPYC)."]}}